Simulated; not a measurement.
{"formula": "Ca2MnAlO6", "space_group": "P2_1/c", "property": "band gap", "method": {"name": "HSE06, without phonons or spin–orbit coupling", "program": "dft", "known_error": "In our tests HSE06 and r²SCAN disagreed on which magnets are half-metals, as on Co₂MnSi and Co₂FeSi, and we have no test of one spin's gap against measurement."}, "notes": ["HSE06 exaggerates a metal's splitting of the spins, and can make a half-metal of one that really has no such gap, or no moments.", "The calculation keeps the crystal's symmetry, so it could miss a gap that needs orbitals or charges to order, or atoms to pair.", "The remaining notes are on the crystal's structure and ground state.", "r²SCAN+U can choose the wrong magnetic order, or give one to a crystal that really has none."], "caution": "The crystal's structure or ground state is in some doubt; see the notes after the results.", "structure": {"cell": {"a": 5.263, "b": 5.261, "c": 9.117, "beta": 125.25}, "sites": [["Ca", "4e", 0.2528, 0.017, 0.7501], ["Mn", "2a", 0, 0, 0], ["Al", "2d", 0.5, 0, 0.5], ["O", "4e", 0.2045, 0.0053, 0.25], ["O", "4e", 0.2488, 0.7259, 0.0233], ["O", "4e", 0.2977, 0.226, 0.0234]], "relaxed_in": "r²SCAN+U (U = 1.7 eV on Mn)", "starting_structure": "a calculated one from the Alexandria database"}, "values": {"band_gap_eV": 0.0, "gap_of_one_spin_eV": 3.9, "sizes_of_the_largest_moments_within_atomic_spheres_μB": {"Mn": 2.48, "O": 0.2}}, "ground_state": {"method": "r²SCAN+U", "program": "dft", "energy_above_hull_meV_per_atom": 60, "band_gap_eV": 0.0, "magnetic_order": "ferromagnetic"}, "notes_on_the_results": {"notes": ["The valence and conduction bands overlap, by at least 0.67 eV.", "It is a half-metal in HSE06: the majority spin has a gap of 3.90 eV, with the Fermi level about 0.6 eV above the gap's lower edge.", "In r²SCAN+U it is a half-metal too.", "The remaining notes are on the crystal's structure and ground state.", "The crystal comes out as a metal with its U, which suits insulators: a U favours moments, and an order of charges or orbitals that would open a gap can be missed."]}, "run_times": {"this_property": ["HSE06 single point with band energies, 2 runs (20 atoms, 80 k-points, bands at 10 k-points, spin-polarised): 90 s to 1.8 min each on 16 vCPUs (AMD EPYC).", "PBEsol+U single point, 6 runs (20 atoms, 18 k-points, spin-polarised): 9 to 22 s each on 4 vCPUs (AMD EPYC), summing to 91 s.", "PBEsol+U search for the lowest filling of the orbitals (20 atoms, 18 k-points, spin-polarised, light settings): 2.4 min on 4 vCPUs (AMD EPYC).", "Together these used 69 vCPU-minutes."]}}